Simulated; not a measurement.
{"formula": "Na2UO4", "space_group": "Cmmm", "property": "effective masses", "method": {"name": "r²SCAN without spin–orbit coupling or phonons, as the bare bands' conductivity masses, averaged over each edge's carriers at 300 K", "program": "The DFT code and BoltzTraP2 26.3.1"}, "notes": ["A carrier's mass is the harmonic mean over directions.", "The distance to the next band is the least at one k-point, among the states within 0.1 eV of the edge.", "Values are capped at 50 mₑ. A heavier mass is only rough, and the interpolation's noise can make it far too light.", "In reality an actinide's 5f bands are much changed by spin–orbit coupling and by correlation, which are left out, so the figures for any edge that is made of them are only a rough guide.", "Coordinates of k are in the reciprocal axes of the conventional cell.", "The remaining notes are on the crystal's structure and ground state.", "Where empty 5f levels set the gap, that in r²SCAN can be far narrower than a hybrid functional's, and we haven't tested it against measurement.", "With spin–orbit coupling a gap in r²SCAN is usually too narrow, so it needn't be nearer the real one than the gap without."], "caution": "Some of these results are doubtful; see the notes after them.", "structure": {"cell": {"a": 6.679, "b": 9.696, "c": 3.491}, "sites": [["Na", "4e", 0.25, 0.25, 0], ["U", "2c", 0.5, 0, 0.5], ["O", "4g", 0.306, 0, 0], ["O", "4j", 0, 0.3004, 0.5]], "relaxed_in": "r²SCAN", "starting_structure": "a calculated one from the Materials Project"}, "values": {"electron_mass_mₑ": 16, "electron_masses_by_direction_mₑ": {"along c": 5.5, "along a": "over 50", "along b": "over 50"}, "electron_density_of_states_mass_mₑ": 21, "effective_density_of_conduction_states_at_300_K_per_cm3": 2.5e+21, "conduction_bottom_at": "Γ", "distance_to_the_next_conduction_band_eV": 0.17, "hole_mass_mₑ": 5.3, "hole_masses_by_direction_mₑ": {"along c": 3.6, "along b": 4.9, "along a": 13}, "hole_density_of_states_mass_mₑ": 5.4, "effective_density_of_valence_states_at_300_K_per_cm3": 3.1e+20, "valence_top_at": "zone-boundary point k = (0, 1, 0)", "distance_to_the_next_valence_band_eV": 0.58}, "ground_state": {"method": "r²SCAN", "program": "dft", "energy_above_hull_meV_per_atom": 56, "magnetic_order": "none"}, "notes_on_the_results": {"notes": ["The conduction band comes within 0.02 eV of its bottom at the zone-boundary point k = (0, 1, 0) too.", "Electrons, whose edge lies at Γ: 5.50 mₑ along c, 380 along a and 4300 along b, with a harmonic mean of 16.2. Their band comes within 0.02 eV of that edge at the zone-boundary point k = (0, 1, 0), where the gap counts as direct. Their density-of-states mass, with all bands and valleys, is 21.4 mₑ. At the edge's own wavevector, the next band lies 0.19 eV higher. Among the states within 0.1 eV of the edge, that vertical distance falls to about 0.17 eV.", "The remaining notes are on the crystal's structure and ground state.", "The crystal lies 56 meV per atom above another structure of this formula, one from the Materials Project in space group Pbam."], "on_the_method": {"known_error": "We have no test on bands as narrow as its electrons' and holes', whose masses depend strongly on the functional, and whose real carriers often hop as small polarons."}}, "run_times": {"this_property": ["r²SCAN single point with band energies, 2 runs (7 atoms, 105 k-points): 9 s (bands at 88 k-points) and 14 s (bands at 188 k-points) on 4 vCPUs (Intel Xeon).", "r²SCAN single point with band energies, 2 runs (7 atoms, 105 k-points, bands at 320 k-points): 7 to 8 s each on 16 vCPUs (AMD EPYC).", "BoltzTraP2, band interpolation and Boltzmann transport (7 atoms, 3 bands, 240 irreducible k-points): 5 s on 4 vCPUs (AMD EPYC).", "Together these used 5.9 vCPU-minutes."]}}